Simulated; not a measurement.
{"formula": "Sn2P5O15", "space_group": "Pc", "property": "effective masses", "method": {"name": "r²SCAN without spin–orbit coupling or phonons, as the bare bands' conductivity masses, averaged over each edge's carriers at 300 K", "program": "The DFT code and BoltzTraP2 26.3.1"}, "notes": ["A carrier's mass is the harmonic mean over directions.", "The distance to the next band is the least at one k-point, among the states within 0.1 eV of the edge.", "The moments are held in their order, which a real crystal may have lost at 300 K. Another order, even of nearly the same energy, can halve or double a heavy mass.", "Values are capped at 50 mₑ. A heavier mass is only rough, and the interpolation's noise can make it far too light.", "Coordinates of k are in the reciprocal axes of the conventional cell.", "The remaining notes are on the crystal's structure and ground state.", "r²SCAN can choose the wrong magnetic order, or give one to a crystal that really has none."], "caution": "Some of these results are doubtful; see the notes after them.", "values": {"electron_mass_mₑ": 24, "electron_masses_by_direction_mₑ": {"at 3° from a": 10, "at 3° from the normal to the ab plane": 48, "along b": "over 50"}, "electron_density_of_states_mass_mₑ": 9.7, "effective_density_of_conduction_states_at_300_K_per_cm3": 7.5e+20, "conduction_bottom_at": "zone-boundary point k = (0, 0, 0.5)", "distance_to_the_next_conduction_band_of_its_spin_eV": 3.3, "hole_mass_mₑ": "over 50", "hole_masses_by_direction_mₑ": {"at 2° from a": "over 50", "at 2° from the normal to the ab plane": "over 50", "along b": "over 50"}, "hole_density_of_states_mass_mₑ": 17, "effective_density_of_valence_states_at_300_K_per_cm3": 1.8e+21, "valence_top_at": "zone-boundary point k = (0, 0, 0.5)", "distance_to_the_next_valence_band_of_its_spin_eV": 0.39}, "structure": {"cell": {"a": 5.369, "b": 9.286, "c": 13.532, "beta": 113.55}, "sites": [["Sn", "2a", 0, 0.2095, 0], ["Sn", "2a", 0.067, 0.2133, 0.3436], ["P", "2a", 0.0349, 0.4883, 0.174], ["P", "2a", 0.3449, 0.2993, 0.8379], ["P", "2a", 0.5424, 0.032, 0.7795], ["P", "2a", 0.6292, 0.0226, 0.5793], ["P", "2a", 0.7337, 0.3066, 0.5019], ["O", "2a", 0.1215, 0.4041, 0.0988], ["O", "2a", 0.1187, 0.3034, 0.8758], ["O", "2a", 0.2907, 0.4131, 0.7437], ["O", "2a", 0.3218, 0.1521, 0.7737], ["O", "2a", 0.3408, 0.0117, 0.5013], ["O", "2a", 0.4135, 0.1106, 0.2507], ["O", "2a", 0.4395, 0.3291, 0.4343], ["O", "2a", 0.6501, 0.0878, 0.6919], ["O", "2a", 0.6289, 0.3228, 0.9198], ["O", "2a", 0.7898, 0.1467, 0.5486], ["O", "2a", 0.7773, 0.048, 0.8871], ["O", "2a", 0.8025, 0.1109, 0.0991], ["O", "2a", 0.8039, 0.3989, 0.6094], ["O", "2a", 0.9371, 0.3354, 0.4555], ["O", "2a", 0.9355, 0.4106, 0.2471]], "relaxed_in": "r²SCAN", "starting_structure": "a calculated one from the Materials Project"}, "ground_state": {"method": "r²SCAN", "program": "dft", "energy_above_hull_meV_per_atom": 67, "magnetic_order": "antiferromagnetic"}, "notes_on_the_results": {"notes": ["Electrons, whose edge lies at the zone-boundary point k = (0, 0, 0.5): 10.4 mₑ at 3° from a, 48.0 at 3° from the normal to the ab plane and 170 along b, with a harmonic mean of 24.3. Their density-of-states mass, with all bands and valleys, is 9.67 mₑ. At the edge's own wavevector, the next band of its spin lies 3.70 eV higher. Among the states within 0.1 eV of the edge, that vertical distance falls to about 3.30 eV.", "Holes, whose edge lies at the zone-boundary point k = (0, 0, 0.5): 78 mₑ at 2° from a, 180 at 2° from the normal to the ab plane and 290 along b, with a harmonic mean of 140. Their density-of-states mass, with all bands and valleys, is 17.0 mₑ. At the edge's own wavevector, the next band of its spin lies 0.84 eV lower. Among the states within 0.1 eV of the edge, that vertical distance falls to about 0.39 eV.", "The remaining notes are on the crystal's structure and ground state.", "Where a spin is spread over several atoms, as here, the gap in r²SCAN was typically about half of HSE06's in our tests.", "By the formula's charges, its Sn has a partly filled s shell, so in the real crystal those ions may split into two valences, and have no moments. In our tests the lowest forms of BaBiO₃, SrBiO₃ and BiO₂ had two Bi sites and no moments."], "on_the_method": {"known_error": "We have no test on magnets or on bands as narrow as its electrons' and holes', whose masses depend strongly on the functional, and whose real carriers often hop as small polarons."}}, "run_times": {"this_property": ["r²SCAN single point with band energies, 4 runs (44 atoms, 60 k-points, spin-polarised): from 2.1 min (bands at 44 k-points) to 9.4 min (bands at 320 k-points) on 16 vCPUs (AMD EPYC), summing to 22 min.", "BoltzTraP2, band interpolation and Boltzmann transport (44 atoms, 8 bands, 66 irreducible k-points): 4 s on 4 vCPUs (AMD EPYC).", "Together these used 6.0 vCPU-hours."]}}